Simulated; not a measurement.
{"series": "the Si 2p line of Si that is bonded to two O, one Ge and one Si at an interface, from that of the Si₀.₂₅Ge₀.₇₅ there, by the stack", "what_changes": "the stack, and the atom's own place and strain", "about": "These values are gathered from the members' own records, and the series may have further members that aren't given here. A pair of members is compared in the methods that have both. The methods disagree on it if two put it in opposite orders, each by more than any stated margin, and it's otherwise too close to tell if one is within that margin. Signs are counted likewise. A percentage is null where the mean size is within the margin. Agreement between methods doesn't show that they're right.", "quantities": [{"quantity": "its shift, in eV", "methods_and_checks": ["XPS binding energies by ΔSCF in VASP 6.6.1, with plane waves to 420 eV and PAW potentials, in the screened hybrid HSE06, the meta-GGA r²SCAN and the GGA PBEsol, each self-consistent. A binding energy is the total energy with one core electron taken from one atom, less the ground state's, with the atoms held. The valence electrons relax about the hole. The hole is spherical and has no spin, and the other core electrons are frozen, so there are no multiplets, spin–orbit splittings, satellites or widths. The structures were relaxed beforehand in our DFT code's HSE06. The runs have the one k-point (¼, ¼, ¼). The electron leaves the cell, and the hole's periodic images are removed by this study's own solution of Komsa and Pasquarello's model, with the layers' calculated optical permittivities. That leaves a lone hole at its nearest interface, with the thick layer on each side going on for ever, and with any layer of under 8.5 Å between them as it is. No layer has free carriers. Each binding energy is calculated as a difference from the same line in a gas, and put on an absolute scale by the measured Si 2p at 107.3 eV in SiH₄ (as given in Ozaki, arXiv:1607.05544, 2016). A shift uses no measured value. The valence edge of Si₀.₂₅Ge₀.₇₅ is its bulk's, at the layer's middle in the clean stack, in each functional's own bands, and a crystal's includes spin–orbit coupling. Its distance from this cell's last filled level is our DFT code's, with r²SCAN's for PBEsol. A measurement from the Fermi level is higher by that level's height over the edge. Against measurements, this study's HSE06 values (r²SCAN's at metals) were off on average by 0.32 eV (28.4%) in 55 shifts of atoms at interfaces or defects (with the right sign in 50 of the 51 of 0.3 eV or more), 0.33 eV (12.1%) in 16 shifts between layers (with the right sign in 16 of the 16 of 0.3 eV or more) and 0.42 eV (42% of a typical shift of 1 eV) in 38 lines counted from another element's or from a metal's Fermi level. Our marks are 25% with nine right signs in ten for each of the first two groups, and 0.5 eV for the third. By those, the first misses. Without GeO₂'s values, whose miss led us to change Ge's PAW file, the first group was 0.29 eV (26.6%) off, and the first misses. 49 more measured values have no calculated one. A measured peak's assignment to a bonding is itself often inferred, and some were measured on another shell, as Ga's and Ge's 3d. Of the shifts in the first two groups, Si's 36 were 0.20 eV (10.8%) off. As a test of the frozen core, HSE06's shifts between gas molecules were set against all-electron ΔSCF in PySCF: Si 2p was, on average over 5 shifts, 0.26 eV (12%) too large. Each value is one atom's, in one small model, and atoms of one bonding differ by a few tenths of an eV in a glass. The core is frozen but for the hole."], "members": [{"member": "Si1 in a stack of SiO₂ on relaxed Si₀.₂₅Ge₀.₇₅(001), 0.8 Å into the Si₀.₂₅Ge₀.₇₅ from interface 2", "note": "The alloy's order has two planes of pure Ge and two of half Ge in turn, which a trend with depth will follow.", "HSE06": 1.43, "r²SCAN": 1.46, "PBEsol": 1.27}, {"member": "Si103 in a stack of SiO₂ on relaxed Si₀.₂₅Ge₀.₇₅(001), 1.0 Å into the Si₀.₂₅Ge₀.₇₅ from interface 1", "note": "The alloy's order has two planes of pure Ge and two of half Ge in turn, which a trend with depth will follow.", "HSE06": 1.9, "r²SCAN": 1.92, "PBEsol": 1.7}], "agreement": {"margin": 0.1, "all methods": {"on_each_member's_sign": {"agree": 2, "disagree": 0}, "on_each_pair's_order": {"agree": 1, "disagree": 0}}, "r²SCAN against HSE06": {"on_each_member's_sign": {"agree": 2, "disagree": 0}, "on_each_pair's_order": {"agree": 1, "disagree": 0}, "mean_difference": 0.025, "mean_absolute_difference_as_percent_of_the_mean_size": 1.5, "mean_absolute_difference_in_changes_between_members_as_percent_of_their_mean_size": 2.1}, "PBEsol against HSE06": {"on_each_member's_sign": {"agree": 2, "disagree": 0}, "on_each_pair's_order": {"agree": 1, "disagree": 0}, "mean_difference": -0.18, "mean_absolute_difference_as_percent_of_the_mean_size": 10.8, "mean_absolute_difference_in_changes_between_members_as_percent_of_their_mean_size": 8.5}}}]}